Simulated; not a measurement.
{"formula": "SnGeSe3", "space_group": "P-31m", "property": "orbital make-up of the electronic states", "method": {"name": "r²SCAN+rVV10, with Löwdin's projections of the states", "program": "our DFT code", "known_error": "In our tests on 61 crystals, our DFT code and VASP agreed within 0.05 eV on a centre and 1 point on a share nine times in ten, but another choice of orbitals often changes a share by 10 to 60% of itself, and typically moves a centre by 0.1 eV, or by 0.3 for an early metal's d and 0.7 for a metal's p."}, "notes": ["Our DFT code projects the states on free atoms' orbitals, made orthogonal by Löwdin's method, and our own script averages over energy, so counts and shares are approximate.", "A shell's centre is the mean energy of the middle 80% of its filled states, over all its element's atoms, and its marks are the means around their 10% and 90% points. Its count includes its share of the bonds, so a formally empty shell has one too.", "Energies are from the Fermi level, and states are counted down to −17 eV. A shell may have gaps between its marks, so its centre is a mean and needn't be a level. Weight in a distant band can pull a mark far out, and the centre too.", "Densities of states are of both spins, and are converged to about 5%, except beside narrow peaks and in dips. Those at the Fermi level are averaged over about 0.1 eV, so beside a steep edge they take in its tail.", "The rest of the states lies in shells that aren't named, such as most elements' outer s, or in no orbital, as between the atoms.", "These states are calculated without spin–orbit coupling, which would split Se 4p and Sn 5p."], "structure": {"cell": {"a": 6.667, "c": 6.753}, "sites": [["Sn", "2c", "1/3", "2/3", 0], ["Ge", "2e", 0, 0, 0.1772], ["Se", "6k", 0.3392, 0, 0.2771]], "relaxed_in": "r²SCAN+rVV10", "starting_structure": "a calculated one from the Alexandria database"}, "values": {"filled_shells": {"Sn 5s": {"electrons_per_atom": 1.7, "centre_eV": -6.43, "lower_mark_eV": -9.9, "upper_mark_eV": -0.4}, "Sn 5p": {"electrons_per_atom": 1.9, "centre_eV": null, "lower_mark_eV": null, "upper_mark_eV": -2.2}, "Ge 4s": {"electrons_per_atom": 1.3, "centre_eV": -10.14, "lower_mark_eV": -14.8, "upper_mark_eV": -6.2}, "Ge 4p": {"electrons_per_atom": 2.4, "centre_eV": null, "lower_mark_eV": null, "upper_mark_eV": -2.4}, "Se 4p": {"electrons_per_atom": 4.4, "centre_eV": -3.15, "lower_mark_eV": -6.4, "upper_mark_eV": -1.3}}, "states_at_the_fermi_level_per_eV_per_atom": 0.44, "mean_states_per_eV_per_atom_in_ranges_from_the_fermi_level": {"−1.5 to 0 eV": 0.26, "−0.3 to 0 eV": 0.47, "0 to 0.3 eV": 0.29, "0 to 1.5 eV": 0.15}, "shares_at_the_fermi_level_percent": {"Se 4p": 66, "Sn 5s": 27, "Sn 5p": 2, "Ge 4p": 2, "Ge 4s": 1, "the rest": 3}, "states_at_the_fermi_level_per_eV_per_atom_of_its_element": {"Sn 5s": 0.6, "Sn 5p": 0.049, "Ge 4s": 0.011, "Ge 4p": 0.036, "Se 4p": 0.49}}, "ground_state": {"method": "r²SCAN+rVV10", "program": "our DFT code", "energy_above_hull_meV_per_atom": 28, "magnetic_order": "none"}, "notes_on_the_results": {"notes": ["Part of Sn 5p lies far down, among the s bands, which pull its lower mark down to −13.7 eV, and can pull its centre too, which comes out at −4.88 eV, so neither is given as a value.", "Part of Ge 4p lies far down, among the s bands, which pull its lower mark down to −13.7 eV, and can pull its centre too, which comes out at −5.80 eV, so neither is given as a value.", "Within 1.5 eV of the Fermi level the density of states, per eV and atom and averaged over about 0.1 eV, is highest (0.92) at the lower end of that range. Unaveraged, it is under 0.002, as in a gap or a very light band, from about −1.02 to −0.77 eV.", "The remaining notes are on the crystal's structure and ground state.", "Another structure of this formula, one built by analogy with a form of SnGeS₃, in space group P2_1/c, lies 21 meV per atom below the crystal."]}, "run_times": {"this_property": ["Our DFT code, r²SCAN+rVV10 single point with density of states (10 atoms, 6×6×6 k-mesh, 1,440-point k-mesh for the density of states): 27 s on 16 vCPUs (AMD EPYC)."]}}